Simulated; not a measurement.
{"formula": "BaTb2PdO5", "space_group": "P4/mbm", "property": "orbital make-up of the electronic states", "method": {"name": "r²SCAN, with Löwdin's projections of the states", "program": "our DFT code", "known_error": "In our tests on 61 crystals, our DFT code and VASP agreed within 0.05 eV on a centre and 1 point on a share nine times in ten, but another choice of orbitals often changes a share by 10 to 60% of itself, and typically moves a centre by 0.1 eV, or by 0.3 for an early metal's d and 0.7 for a metal's p."}, "notes": ["Our DFT code projects the states on free atoms' orbitals, made orthogonal by Löwdin's method, and our own script averages over energy, so counts and shares are approximate.", "A shell's centre is the mean energy of the middle 80% of its filled states, over all its element's atoms, and its marks are the means around their 10% and 90% points. Its count includes its share of the bonds, so a formally empty shell has one too.", "What a shell has below the lowest energy that is counted, as in the 2s bands of N, O and F, is left out, so its count can be short.", "Energies are from the valence-band top, and states are counted down to −12 eV, or −17 for Ba 5p. A shell may have gaps between its marks, so its centre is a mean and needn't be a level. Weight in a distant band can pull a mark far out, and the centre too.", "The shares of the highest filled and the lowest empty state are means over any states that are degenerate with them. Those within 0.3 eV can differ, since a flatter band nearby can outweigh that state.", "The rest of the states lies in shells that aren't named, such as most elements' outer s, or in no orbital, as between the atoms. Most metals' empty p shells aren't projected on, so their neighbours' counts and shares take in part of that weight.", "The empty d shell of Ba is projected on for the shares, and not for the counts.", "The d shells of Ba and Tb are wide enough to take in part of the neighbours' states, so their weight in the filled states can be too high.", "These states are calculated without spin–orbit coupling, which would split Ba 5p.", "The remaining notes are on the crystal's structure and ground state.", "Tb is calculated as trivalent, with its 4f electrons held in the core, so their moment and levels are left out. Its PAW file is pslibrary's, regenerated with an added f projector that was set by agreement with VASP.", "Tb's filled 4f level can really lie above the anions' bands, and narrow the gap greatly.", "The gap in r²SCAN is usually too narrow, unless a real 4f level lies inside it."], "values": {"filled_shells": {"Ba 5p": {"electrons_per_atom": 5.9, "centre_eV": -11.46, "lower_mark_eV": -11.6, "upper_mark_eV": -10.3}, "Tb 5d": {"electrons_per_atom": 1.3, "centre_eV": -3.03, "lower_mark_eV": -5.1, "upper_mark_eV": -1.1}, "Pd 4d": {"electrons_per_atom": 8.6, "centre_eV": -2.42, "lower_mark_eV": -5.2, "upper_mark_eV": -0.3}, "O 2p": {"electrons_per_atom": 5.0, "centre_eV": -2.55, "lower_mark_eV": -4.8, "upper_mark_eV": -0.6}}, "shares_within_0.3_eV_of_the_valence_band_top_percent": {"O 2p": 60, "Pd 4d": 36, "Tb 5d": 2, "Ba 5d": 1, "the rest": 2}, "shares_within_0.3_eV_of_the_conduction_band_bottom_percent": {"Pd 4d": 46, "O 2p": 35, "Tb 5d": 8, "Ba 5d": 1, "the rest": 10}, "shares_of_the_highest_filled_state_percent": {"O 2p": 72, "Pd 4d": 24, "Ba 5d": 2, "Tb 5d": 1, "the rest": 1}, "shares_of_the_lowest_empty_state_percent": {"Pd 4d": 46, "O 2p": 33, "Tb 5d": 10, "Ba 5d": 1, "the rest": 11}}, "structure": {"cell": {"a": 6.547, "c": 5.864}, "sites": [["Ba", "2a", 0, 0, 0], ["Tb", "4h", 0.1729, 0.6729, 0.5], ["Pd", "2d", 0, 0.5, 0], ["O", "2b", 0, 0, 0.5], ["O", "8k", 0.3592, 0.8592, 0.2577]], "relaxed_in": "r²SCAN", "starting_structure": "a measured one from the Crystallography Open Database"}, "ground_state": {"method": "r²SCAN", "program": "our DFT code", "energy_above_hull_meV_per_atom": 0, "magnetic_order_without_4f_moments": "none"}, "notes_on_the_results": {"notes": ["The highest energy at which Ba 5p holds most of the states is −11.10 eV, and the next band begins 5.50 eV above that."]}, "run_times": {"this_property": ["Our DFT code, r²SCAN single point with density of states, 2 runs (18 atoms, 80 k-points, 810-point k-mesh for the density of states): 18 to 20 s each on 16 vCPUs (AMD EPYC).", "Of these, the runs added for the analysis of the shells (methods run: r²SCAN) used 5.3 vCPU-minutes.", "Of these, the runs added for the analysis of the band edges (methods run: r²SCAN) used 4.8 vCPU-minutes.", "A calculation may also rest on runs that weren't added for it."]}}